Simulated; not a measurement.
{"formula": "Sc2Ni2Ga3", "space_group": "C2/m", "property": "orbital make-up of the electronic states", "method": {"name": "r²SCAN, with Löwdin's projections of the states", "program": "our DFT code", "known_error": "In our tests on 61 crystals, our DFT code and VASP agreed within 0.05 eV on a centre and 1 point on a share nine times in ten, but another choice of orbitals often changes a share by 10 to 60% of itself, and typically moves a centre by 0.1 eV, or by 0.3 for an early metal's d and 0.7 for a metal's p."}, "notes": ["Our DFT code projects the states on free atoms' orbitals, made orthogonal by Löwdin's method, and our own script averages over energy, so counts and shares are approximate.", "A shell's centre is the mean energy of the middle 80% of its filled states, over all its element's atoms, and its marks are the means around their 10% and 90% points. Its count includes its share of the bonds, so a formally empty shell has one too.", "Energies are from the Fermi level, and states are counted down to −12 eV, or −17 for Sc 3d, Ga 4s and Ga 4p. A shell may have gaps between its marks, so its centre is a mean and needn't be a level. Weight in a distant band can pull a mark far out, and the centre too.", "Densities of states are of both spins, and are converged to about 5%, except beside narrow peaks and in dips. Those at the Fermi level are averaged over about 0.1 eV, so beside a steep edge they take in its tail.", "The rest of the states lies in shells that aren't named, such as most elements' outer s, or in no orbital, as between the atoms. Most metals' empty p shells aren't projected on, so their neighbours' counts and shares take in part of that weight.", "The d shell of Sc is wide enough to take in part of the neighbours' states, so its weight in the filled states and at the Fermi level can be too high."], "values": {"filled_shells": {"Sc 3d": {"electrons_per_atom": 1.8, "centre_eV": -1.91, "lower_mark_eV": -5.6, "upper_mark_eV": -0.2}, "Ni 3d": {"electrons_per_atom": 8.8, "centre_eV": -2.19, "lower_mark_eV": -3.3, "upper_mark_eV": -1.2}, "Ga 4s": {"electrons_per_atom": 1.1, "centre_eV": -7.01, "lower_mark_eV": -9.7, "upper_mark_eV": -2.6}, "Ga 4p": {"electrons_per_atom": 2.5, "centre_eV": -3.36, "lower_mark_eV": -7.5, "upper_mark_eV": -0.6}}, "states_at_the_fermi_level_per_eV_per_atom": 0.72, "mean_states_per_eV_per_atom_in_ranges_from_the_fermi_level": {"−1.5 to 0 eV": 0.65, "−0.3 to 0 eV": 0.66, "0 to 0.3 eV": 0.61, "0 to 1.5 eV": 0.57}, "shares_at_the_fermi_level_percent": {"Sc 3d": 43, "Ga 4p": 25, "Ni 3d": 23, "Ga 4s": 2, "the rest": 8}, "states_at_the_fermi_level_per_eV_per_atom_of_its_element": {"Sc 3d": 1.08, "Ni 3d": 0.57, "Ga 4s": 0.036, "Ga 4p": 0.42}}, "structure": {"cell": {"a": 9.447, "b": 3.964, "c": 6.353, "beta": 114.19}, "sites": [["Sc", "4i", 0.3515, 0, 0.218], ["Ni", "4i", 0.366, 0, 0.7922], ["Ga", "2a", 0, 0, 0], ["Ga", "4i", 0.1265, 0, 0.4487]], "relaxed_in": "r²SCAN", "starting_structure": "a calculated one from the Alexandria database"}, "ground_state": {"method": "r²SCAN", "program": "our DFT code", "energy_above_hull_meV_per_atom": 50, "magnetic_order": "none"}, "notes_on_the_results": {"notes": ["Within 1.5 eV of the Fermi level the density of states, per eV and atom and averaged over about 0.1 eV, is highest (1.01) at the lower end of that range. Within 1.5 eV of the Fermi level it is lowest (0.39) at +0.50 eV."]}, "run_times": {"this_property": ["Our DFT code, r²SCAN single point with density of states (7 atoms, 600 k-points, 3,888-point k-mesh for the density of states): 34 s on 16 vCPUs (AMD EPYC)."]}}